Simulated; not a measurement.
{"formula": "Ti3Ni5", "space_group": "P4/mmm", "property": "orbital make-up of the electronic states", "method": {"name": "r²SCAN, with Löwdin's projections of the states", "program": "our DFT code", "known_error": "In our tests on 61 crystals, our DFT code and VASP agreed within 0.05 eV on a centre and 1 point on a share nine times in ten, but another choice of orbitals often changes a share by 10 to 60% of itself, and typically moves a centre by 0.1 eV, or by 0.3 for an early metal's d and 0.7 for a metal's p."}, "notes": ["Our DFT code projects the states on free atoms' orbitals, made orthogonal by Löwdin's method, and our own script averages over energy, so counts and shares are approximate.", "A shell's centre is the mean energy of the middle 80% of its filled states, over all its element's atoms, and its marks are the means around their 10% and 90% points. Its count includes its share of the bonds, so a formally empty shell has one too.", "Energies are from the Fermi level, and states are counted down to −12 eV, or −17 for Ti 3d. A shell may have gaps between its marks, so its centre is a mean and needn't be a level. Weight in a distant band can pull a mark far out, and the centre too.", "Densities of states are of both spins, and are converged to about 5%, except beside narrow peaks and in dips. Those at the Fermi level are averaged over about 0.1 eV, so beside a steep edge they take in its tail.", "The rest of the states lies in shells that aren't named, such as most elements' outer s, or in no orbital, as between the atoms. Most metals' empty p shells aren't projected on, so their neighbours' counts and shares take in part of that weight."], "values": {"filled_shells": {"Ti 3d": {"electrons_per_atom": 3.0, "centre_eV": -2.3, "lower_mark_eV": -4.2, "upper_mark_eV": -0.4}, "Ni 3d": {"electrons_per_atom": 8.8, "centre_eV": -2.11, "lower_mark_eV": -3.5, "upper_mark_eV": -0.8}}, "states_at_the_fermi_level_per_eV_per_atom": 0.55, "mean_states_per_eV_per_atom_in_ranges_from_the_fermi_level": {"−1.5 to 0 eV": 1.44, "−0.3 to 0 eV": 0.69, "0 to 0.3 eV": 0.53, "0 to 1.5 eV": 0.74}, "shares_at_the_fermi_level_percent": {"Ti 3d": 39, "Ni 3d": 38, "the rest": 23}, "states_at_the_fermi_level_per_eV_per_atom_of_its_element": {"Ti 3d": 0.58, "Ni 3d": 0.34}}, "structure": {"cell": {"a": 3.072, "c": 10.568}, "sites": [["Ti", "1a", 0, 0, 0], ["Ti", "2h", 0.5, 0.5, 0.3604], ["Ni", "1b", 0, 0, 0.5], ["Ni", "2g", 0, 0, 0.2509], ["Ni", "2h", 0.5, 0.5, 0.1225]], "relaxed_in": "r²SCAN", "starting_structure": "a calculated one from the Alexandria database"}, "ground_state": {"method": "r²SCAN", "program": "our DFT code", "energy_above_hull_meV_per_atom": 31, "magnetic_order": "none"}, "notes_on_the_results": {"notes": ["Within 1.5 eV of the Fermi level the density of states, per eV and atom and averaged over about 0.1 eV, is highest (2.73) at −1.00 eV. It stays above half of that from −1.33 to −0.63 eV. Within 1.5 eV of the Fermi level it is lowest (0.52) at +0.10 eV."]}, "run_times": {"this_property": ["Our DFT code, r²SCAN single point with density of states (8 atoms, 576 k-points, 3,087-point k-mesh for the density of states): 16 s on 16 vCPUs (AMD EPYC)."]}}